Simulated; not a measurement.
{"formula": "Cu2BeSiSe4", "space_group": "I-42m", "property": "point defect", "of": {"defect": "Se vacancy"}, "method": {"name": "HSE06 supercell at one k-point, with the atoms held where r²SCAN left them after a search in PBEsol, and corrected for its size", "program": "VASP 6.6.1, with our DFT code for the band gap and the permittivities, and pydefect 0.10.1 for the correction", "known_error": "Seven anion vacancies' levels were 0.5 eV from measured ones on average."}, "notes": ["Charges from +2 to −2 were calculated, in a supercell of 48 atoms whose images lie 10.1 Å apart. There, at one mean-value k-point, away from Γ, VASP relaxed 17 defect structures with PBEsol, and then, with r²SCAN, the best at each charge that the defect held. A relaxation stops, often at its first step in the second functional, once it is predicted to gain under 4 meV more in the first or 8 meV in the second, and that gain is counted. One that runs out of steps may have up to 50 meV left. The size correction (after Kumagai and Oba) uses a static permittivity of 9.5 to 10.0 by axis.", "The remaining notes are on the crystal's structure and ground state.", "Another structure of this formula, one from our own calculations in space group I-4, lies 34 meV per atom below the crystal.", "r²SCAN puts Cu's and Ag's filled d levels too high, so such a compound's gap is typically 0.6 to 1.1 eV too narrow, and can close."], "caution": "Some of these results are doubtful; see the notes after them.", "structure": {"cell": {"a": 5.312, "c": 11.176}, "sites": [["Cu", "4d", 0, 0.5, 0.25], ["Be", "2a", 0, 0, 0], ["Si", "2b", 0, 0, 0.5], ["Se", "8i", 0.247, 0.247, 0.1187]], "relaxed_in": "r²SCAN", "starting_structure": "a calculated one, made by putting other elements into a structure from the Materials Project or the Crystallography Open Database and relaxing it with the learned potential PET-OMat"}, "values": {"host_band_gap_eV": 1.7, "stable_charges": [0, -1, -2], "transition_levels": [{"charges": "0/-1", "above_valence_band_eV": 0.84, "below_conduction_band_eV": 0.86}, {"charges": "-1/-2", "above_valence_band_eV": 1.37, "below_conduction_band_eV": 0.34}]}, "ground_state": {"method": "r²SCAN", "program": "our DFT code", "energy_above_hull_meV_per_atom": 37, "magnetic_order": "none"}, "notes_on_the_results": {"notes": ["VASP then ran HSE06 on three of the defect's structures and on the perfect cell, with the atoms held. Those are the states that were stable in r²SCAN or might become so, and the hybrid hasn't tested any other charge. The valence-band top is the perfect cell's highest level, moved by r²SCAN's step from its k-point to the true top, and the gap of 1.7 eV is HSE06's by our DFT code.", "As the Fermi level rises through the gap, the defect's charge goes from 0 to −1, then −2. (0/−1) lies 0.84 eV above the valence-band top and 0.86 eV below the conduction-band bottom. (−1/−2) lies 1.37 eV above the valence-band top and 0.34 eV below the conduction-band bottom. No positive state was found to be stable in the gap.", "Counting from the valence-band top, the study from r²SCAN's energies, in the same gap, has (0/−2) at 1.15 eV.", "At a charge of 0, one Cu atom nearby moves 2.8 Å, into the empty site, and then has 1 Si at 2.32 Å, 1 Be at 2.38 Å, 2 Cu at 2.41 to 2.81 Å and 3 Se at 2.47 to 2.67 Å, while one other Cu atom moves 2.8 Å. At a charge of −1, with one unpaired electron and 63% of the atoms' spin on one Be, two Cu and one Si, one Cu atom nearby moves 1.8 Å towards the site, and then has 1 Cu at 2.29 Å, 1 Be at 2.39 Å, 1 Si at 2.42 Å and 1 Se at 2.42 Å, while one other Cu atom moves 1.8 Å towards the site. At a charge of −2, one Cu atom nearby moves 1.7 Å towards the site, and then has 1 Cu at 2.26 Å, 1 Be at 2.30 Å, 1 Se at 2.42 Å and 1 Si at 2.44 Å, while one other Cu atom moves 1.7 Å towards the site.", "At a charge of 0 it has in effect become Cu on Se's site beside a vacancy of Cu. No barrier to that change was calculated, so a plain vacancy may persist, with other levels. Only the nearest neighbours are listed, so longer bonds may be left out."]}, "run_times": {"this_property": ["Our DFT code, r²SCAN single point (8 atoms, 75 k-points): 9 s on 4 vCPUs (AMD EPYC).", "Our DFT code, HSE06 single point with band energies (8 atoms, 5×5×5 k-mesh, bands at 5 k-points): 1.8 min on 16 vCPUs (AMD EPYC).", "Our DFT code, r²SCAN single point with band energies (8 atoms, 147 k-points, bands at 4 k-points): 9 s on 4 vCPUs (AMD EPYC).", "Our DFT code, r²SCAN DFPT Γ-point phonons, permittivity and Born charges with their ground state (8 atoms, 147 k-points, 9×9×9 k-mesh for the density and further k-points of its own for the field's response): 55 s on 16 vCPUs (AMD EPYC).", "pydefect, finite-size charge corrections, 17 runs: 1 to 3 s each on 4 vCPUs (AMD EPYC), summing to 37 s.", "Its runs, timed or not, include those on the perfect crystal, and the semilocal search for the defect's structures."]}}